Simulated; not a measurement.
{"formula": "GdBiO3", "space_group": "R-3", "property": "Mössbauer parameters", "of": {"nucleus": "155Gd"}, "method": {"name": "r²SCAN", "program": "dft", "known_error": "In our tests its isomer shifts missed 17 measured ones by 0.02 mm/s on average, of a range of 0.7."}, "notes": ["The parameters are for atoms at rest. Velocities are for the γ ray of 86.5 keV. The coupling is eQVzz, for the ground level's tabulated quadrupole moment Q of +1270 mb (Stone, IAEA, INDC(NDS)-0833, 2021).", "The isomer shift is against a source in SmPd₃, from the density at the nucleus by a straight line that is fitted to the measured shifts of 17 sites. Thirteen of those sites are in closely related silicides, and none is in an oxide. In our tests on three metals, Vzz was 0.4 to 1.6 times the measured one.", "Spin–orbit coupling is left out, which can move the gradients at and beside Gd and Bi. In our tests it moved some heavy elements' by next to nothing, and Bi's in Bi₂Se₃ by over half.", "The gradients are those of the magnetic state, whose order, uneven filling of the orbitals or slight distortion can give a site a gradient or an asymmetry that the structure's symmetry forbids.", "The remaining notes are on the crystal's structure and ground state.", "With spin–orbit coupling a gap in r²SCAN is usually too narrow, so it needn't be nearer the real one than the gap without.", "r²SCAN can choose the wrong magnetic order, or give one to a crystal that really has none."], "structure": {"cell": {"a": 6.103, "c": 14.778}, "sites": [["Gd", "6c", 0, 0, 0.1365], ["Bi", "6c", 0, 0, 0.3562], ["O", "18f", 0.0405, 0.2867, 0.7454]], "relaxed_in": "r²SCAN", "starting_structure": "a calculated one from the Alexandria database"}, "values": {"sites": {"Gd": {"isomer_shift_mm_per_s": 0.49, "quadrupole_coupling_mm_per_s": 3.07, "Vzz_1e21_V_per_m2": 6.98, "asymmetry": 0, "Vzz_axis": "along c"}}}, "ground_state": {"method": "r²SCAN", "program": "dft", "energy_above_hull_meV_per_atom": 81, "magnetic_order": "antiferromagnetic"}, "notes_on_the_results": {"notes": ["No hyperfine field is given, since in our tests at Eu and Gd its contact part was 3 to 8 times the whole measured field.", "The remaining notes are on the crystal's structure and ground state.", "Without spin–orbit coupling, a wide gap in r²SCAN of an oxide of Bi is typically within about 10% of the measured edge of absorption."]}, "run_times": {"this_property": ["r²SCAN single point with electric field gradients (10 atoms, 6×6×6 k-mesh, spin-polarised): 58 s on 4 vCPUs (AMD EPYC)."]}}